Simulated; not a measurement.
{"formula": "Tl2SrNpF8", "space_group": "Pmmm", "property": "Mössbauer parameters", "of": {"nucleus": "237Np"}, "method": {"name": "r²SCAN", "program": "dft", "known_error": "In our tests its isomer shifts missed 6 measured ones by 6 mm/s on average, of a range of 92."}, "notes": ["The parameters are for atoms at rest. They are calculated with harder PAW data than usual. Velocities are for the γ ray of 59.54 keV. They are calculated without the U, on the structure and in the magnetic order that r²SCAN+U gave. The coupling is eQVzz, for the ground level's tabulated quadrupole moment Q of +3886 mb (Stone, IAEA, INDC(NDS)-0833, 2021).", "The isomer shift is against NpAl₂, from the density at the nucleus by a straight line that is fitted to the measured shifts of 6 sites. So few sites, of which only one is in a metal, make the known error itself unsure. The one of Np(VI) was missed by 16 mm/s when it was left out of the fit. We haven't compared this nucleus's calculated couplings with measured ones.", "Spin–orbit coupling is left out, which can move the gradients at and beside Tl and Np. In our tests it moved some heavy elements' by next to nothing, and Bi's in Bi₂Se₃ by over half.", "The gradients are those of the magnetic state, whose order, uneven filling of the orbitals or slight distortion can give a site a gradient or an asymmetry that the structure's symmetry forbids.", "The remaining notes are on the crystal's structure and ground state.", "The ground state's moments on neptunium are the spins alone, without the orbital moments that spin–orbit coupling brings. The real moments on neptunium, and their order, may be quite different, or they may vanish.", "r²SCAN+U can choose the wrong magnetic order, or give one to a crystal that really has none."], "caution": "The crystal's structure or ground state is in some doubt; see the notes after the results.", "structure": {"cell": {"a": 4.005, "b": 6.617, "c": 8.12}, "sites": [["Tl", "2q", 0, 0, 0.2379], ["Sr", "1f", 0.5, 0.5, 0], ["Np", "1h", 0.5, 0.5, 0.5], ["F", "2m", 0, 0.2789, 0], ["F", "2n", 0, 0.3149, 0.5], ["F", "4v", 0.5, 0.303, 0.2787]], "relaxed_in": "r²SCAN+U (U = 1 eV on Np)", "starting_structure": "a calculated one from the Alexandria database"}, "values": {"sites": {"Np": {"isomer_shift_mm_per_s": -4, "quadrupole_coupling_mm_per_s": null}}}, "ground_state": {"method": "r²SCAN+U", "program": "dft", "energy_above_hull_meV_per_atom": 24, "magnetic_order": "ferromagnetic", "kind_of_order_is_decided_in_this_method": false}, "notes_on_the_results": {"notes": ["At Np the calculation gives a quadrupole coupling eQVzz of −42.24 mm/s, from Vzz = −21.6 along c and η = 0.20, with Vzz in 10²¹ V/m².", "No quadrupole coupling is given as a value, since the f shell may be partly filled, and this calculation can't be relied on for which of its orbitals are filled.", "No hyperfine field is given, since at Np it usually comes mostly from the 5f electrons' orbital moment, which needs spin–orbit coupling.", "The remaining notes are on the crystal's structure and ground state.", "The magnetic order is undecided, since the lowest states are too close to rank with confidence.", "The gap depends on the order: in r²SCAN+U and on the same k-points, another state, with opposed spins and no net moment, has a gap that is 0.11 eV wider.", "The electrons with a U may settle in several states, and this is the lowest that a search found in this cell."]}, "run_times": {"this_property": ["r²SCAN single point (12 atoms, 54 k-points, spin-polarised): 34 s on 4 vCPUs (Intel Xeon).", "r²SCAN single point (12 atoms, 200 k-points, spin-polarised): 21 s on 16 vCPUs (Intel Xeon).", "r²SCAN single point with electric field gradients (12 atoms, 200 k-points, spin-polarised, 800 eV cutoff): 79 s on 16 vCPUs (Intel Xeon).", "Together these used 29 vCPU-minutes."]}}